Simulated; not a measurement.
{"formula": "RbAg2PSe4", "space_group": "I222", "property": "effective masses", "method": {"name": "r²SCAN+rVV10 without spin–orbit coupling or phonons, as the bare bands' conductivity masses, averaged over each edge's carriers at 300 K", "program": "The DFT code and BoltzTraP2 26.3.1"}, "notes": ["A carrier's mass is the harmonic mean over directions.", "The distance to the next band is the least at one k-point, among the states within 0.1 eV of the edge.", "Coordinates of k are in the reciprocal axes of the conventional cell.", "The remaining notes are on the crystal's structure and ground state.", "r²SCAN+rVV10 puts Cu's and Ag's filled d levels too high, so such a compound's gap is typically 0.6 to 1.1 eV too narrow, and can close."], "caution": "Some of these results are doubtful; see the notes after them.", "values": {"electron_mass_mₑ": 0.68, "electron_masses_by_direction_mₑ": {"along c": 0.56, "along b": 0.71, "along a": 0.84}, "electron_density_of_states_mass_mₑ": 0.82, "effective_density_of_conduction_states_at_300_K_per_cm3": 1.9e+19, "conduction_bottom_at": "zone-boundary point k = (0, 0, 1)", "distance_to_the_next_conduction_band_eV": 1.35, "hole_mass_mₑ": 0.4, "hole_masses_by_direction_mₑ": {"along a": 0.35, "along b": 0.36, "along c": 0.5}, "hole_density_of_states_mass_mₑ": 0.39, "effective_density_of_valence_states_at_300_K_per_cm3": 6.1e+18, "valence_top_at": "zone-boundary point k = (0, 0, 1)", "distance_to_the_next_valence_band_eV": 1.06}, "structure": {"cell": {"a": 6.875, "b": 7.267, "c": 8.43}, "sites": [["Rb", "2a", 0, 0, 0], ["Ag", "4j", 0, 0.5, 0.187], ["P", "2c", 0, 0, 0.5], ["Se", "8k", 0.1837, 0.1841, 0.3524]], "relaxed_in": "r²SCAN+rVV10", "starting_structure": "a calculated one from the Alexandria database"}, "ground_state": {"method": "r²SCAN+rVV10", "program": "dft", "energy_above_hull_meV_per_atom": 13, "magnetic_order": "none"}, "notes_on_the_results": {"notes": ["The gap of these bands, 0.70 eV, is well under HSE06's with spin–orbit coupling, 1.31, so their edges may be other states than the real ones, or have other shapes."], "on_the_method": {"known_error": "These bands' gap is far from HSE06's, which our tests don't cover, and a light band's mass can then be off by a factor of two or more."}}, "run_times": {"this_property": ["r²SCAN+rVV10 single point with band energies (8 atoms, 108 k-points, bands at 51 k-points): 31 s on 4 vCPUs (Intel Xeon).", "r²SCAN+rVV10 single point with band energies, 5 runs (8 atoms, 108 k-points): from 18 s (bands at 172 k-points) to 25 s (bands at 320 k-points) on 16 vCPUs (Intel Xeon), summing to 1.8 min.", "BoltzTraP2, band interpolation and Boltzmann transport (8 atoms, 2 bands, 482 irreducible k-points): 12 s on 4 vCPUs (AMD EPYC).", "Together these used 31 vCPU-minutes."]}}